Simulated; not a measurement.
{"material": "amorphous Si₁O₀.₄₄N₁.₀₄ on GaN", "family": "amorphous insulators on GaN and silicon carbide", "design": {"channel": "GaN", "host": "Si", "guest": "Si", "share": 0.2, "nitrogen": 0.7}, "what": "one periodic stack of amorphous Si₁O₀.₄₄N₁.₀₄ and GaN(0001), with two interfaces", "formula": "Ga120H18N182O26Si55", "method": "Quenched from the melt with the learned potential PET-MAD, and partly relaxed in r²SCAN with the channel's inner planes held. The barriers use this stack's line-up, HSE06 edges for the channel, and dielectric-dependent PBE0 edges for the vibrating glass. The channel is two mirrored halves, whose backs are capped with hydrogen and face each other across a gap.", "check_against_measurements": {"summary": "Barriers for holes were compared with 18 photoemission values from three groups, mostly of simple oxides on GaN. A change of insulator within one group's values was 0.63 eV off, against 1.03 eV for predicting no change, but among the metal oxides alone it was hardly better than predicting no change. Barriers for electrons failed the same check (1.6 eV off, no better than no change), and oxynitrides, the interface's own dipole and the other properties are unchecked.", "properties": {"barrier for holes": {"bar": "missed, with an error in a change of 0.63 eV, where 0.5 was allowed and predicting no change gives 1.03", "least_change_taken_as_resolved": "0.65 eV"}}, "failed": {"barrier for electrons": "an error in a change of 1.63 eV, against a bar of 0.50 and 1.60 for predicting no change"}}, "known_limit": "Against 12 measured cases on GaN and SiC, ten of this method's conduction edges were within about 0.8 eV, as often high as low. MgO's was about 3 eV too low, and that of an oxide of Al and Ti 1.5 eV too high. So a change in the barrier for electrons between insulators was no better than predicting none.", "caveats": ["By our own rule, a cell is partly crystallised if its cations' strongest Bragg peak is over half a perfect crystal's. Glassy ones have 0.15 to 0.4 of it, and some lie between.", "The hybrid's gaps of these glasses can miss those of real films by about 2 eV either way. Silica's is 9.9 eV against a measured 8.9 (Afanas'ev and Stesmans, 2000), and MgO's barriers on GaN are 2.3 eV for holes and 0.1 for electrons, against a measured 1.2 and 2.8 (Supardan and colleagues, 2019)."], "against_photoemission": "This very pair wasn't compared. In the check's Si₃N₄ on GaN, the barrier for holes is 0.53 eV above one group's measured value. Nitrogen moves the valence edge, and this design may miss by another amount.", "quench_ps": 13.8, "partly_crystallised": false, "strongest_bragg_peak_of_the_cations": 0.257, "barriers_ev": {"electrons": 2.177, "holes": 0.457}, "r2scan_gap_at_one_k_point_ev": 0.771, "largest_force_left_ev_angstrom": 0.081, "structure_from_learned_potential": {"lattice_angstrom": [[9.567, 5.524, 0.0], [-9.567, 5.524, 0.0], [0.0, 0.0, 47.148]], "sites_fractional": [["Ga", 0.9908, 0.5014, 0.5961], ["Ga", 0.1628, 0.8386, 0.5935], ["Ga", 0.9889, 0.0005, 0.5982], ["Ga", 0.1588, 0.3381, 0.5963], ["Ga", 0.3291, 0.6705, 0.5934], ["Ga", 0.3336, 0.1833, 0.5937], ["Ga", 0.4902, 0.4872, 0.5944], ["Ga", 0.659, 0.8344, 0.5954], ["Ga", 0.4967, 0.0042, 0.5937], ["Ga", 0.6609, 0.3277, 0.5973], ["Ga", 0.835, 0.6772, 0.5969], ["Ga", 0.8281, 0.1666, 0.5927], ["N", 0.16, 0.6661, 0.5818], ["N", 0.3279, 0.0097, 0.5812], ["N", 0.158, 0.1684, 0.5834], ["N", 0.3307, 0.5031, 0.5819], ["N", 0.494, 0.8349, 0.5804], ["N", 0.5056, 0.3337, 0.5793], ["N", 0.6593, 0.6632, 0.5841], ["N", 0.8268, 0.9978, 0.5807], ["N", 0.6625, 0.1675, 0.58], ["N", 0.8245, 0.5031, 0.5827], ["N", 0.9973, 0.8405, 0.5815], ["N", 0.9962, 0.3385, 0.5814], ["Ga", 0.1651, 0.6657, 0.5399], ["Ga", 0.3329, 0.0017, 0.5399], ["Ga", 0.1644, 0.1659, 0.5408], ["Ga", 0.333, 0.5003, 0.5401], ["Ga", 0.5, 0.8339, 0.5395], ["Ga", 0.5018, 0.3331, 0.5389], ["Ga", 0.6661, 0.6661, 0.541], ["Ga", 0.833, 0.9996, 0.5399], ["Ga", 0.6661, 0.1673, 0.5395], ["Ga", 0.8313, 0.5, 0.541], ["Ga", 0.9993, 0.8346, 0.5402], ["Ga", 1.0, 0.3345, 0.5401], ["N", 0.0, 0.5, 0.5264], ["N", 0.1667, 0.8333, 0.5264], ["N", 0.0, 0.0, 0.5264], ["N", 0.1667, 0.3333, 0.5264], ["N", 0.3333, 0.6667, 0.5264], ["N", 0.3333, 0.1667, 0.5264], ["N", 0.5, 0.5, 0.5264], ["N", 0.6667, 0.8333, 0.5264], ["N", 0.5, 0.0, 0.5264], ["N", 0.6667, 0.3333, 0.5264], ["N", 0.8333, 0.6667, 0.5264], ["N", 0.8333, 0.1667, 0.5264], ["Ga", 0.0, 0.5, 0.4849], ["Ga", 0.1667, 0.8333, 0.4849], ["Ga", 0.0, 0.0, 0.4849], ["Ga", 0.1667, 0.3333, 0.4849], ["Ga", 0.3333, 0.6667, 0.4849], ["Ga", 0.3333, 0.1667, 0.4849], ["Ga", 0.5, 0.5, 0.4849], ["Ga", 0.6667, 0.8333, 0.4849], ["Ga", 0.5, 0.0, 0.4849], ["Ga", 0.6667, 0.3333, 0.4849], ["Ga", 0.8333, 0.6667, 0.4849], ["Ga", 0.8333, 0.1667, 0.4849], ["N", 0.1667, 0.6667, 0.4714], ["N", 0.3333, 1.0, 0.4714], ["N", 0.1667, 0.1667, 0.4714], ["N", 0.3333, 0.5, 0.4714], ["N", 0.5, 0.8333, 0.4714], ["N", 0.5, 0.3333, 0.4714], ["N", 0.6667, 0.6667, 0.4714], ["N", 0.8333, 1.0, 0.4714], ["N", 0.6667, 0.1667, 0.4714], ["N", 0.8333, 0.5, 0.4714], ["N", 0.0, 0.8333, 0.4714], ["N", 1.0, 0.3333, 0.4714], ["Ga", 0.1667, 0.6667, 0.4298], ["Ga", 0.3333, 1.0, 0.4298], ["Ga", 0.1667, 0.1667, 0.4298], ["Ga", 0.3333, 0.5, 0.4298], ["Ga", 0.5, 0.8333, 0.4298], ["Ga", 0.5, 0.3333, 0.4298], ["Ga", 0.6667, 0.6667, 0.4298], ["Ga", 0.8333, 1.0, 0.4298], ["Ga", 0.6667, 0.1667, 0.4298], ["Ga", 0.8333, 0.5, 0.4298], ["Ga", 0.0, 0.8333, 0.4298], ["Ga", 1.0, 0.3333, 0.4298], ["N", 0.0, 0.5, 0.4163], ["N", 0.1667, 0.8333, 0.4163], ["N", 0.0, 0.0, 0.4163], ["N", 0.1667, 0.3333, 0.4163], ["N", 0.3333, 0.6667, 0.4163], ["N", 0.3333, 0.1667, 0.4163], ["N", 0.5, 0.5, 0.4163], ["N", 0.6667, 0.8333, 0.4163], ["N", 0.5, 0.0, 0.4163], ["N", 0.6667, 0.3333, 0.4163], ["N", 0.8333, 0.6667, 0.4163], ["N", 0.8333, 0.1667, 0.4163], ["Ga", 0.0, 0.5, 0.3748], ["Ga", 0.1667, 0.8333, 0.3748], ["Ga", 0.0, 0.0, 0.3748], ["Ga", 0.1667, 0.3333, 0.3748], ["Ga", 0.3333, 0.6667, 0.3748], ["Ga", 0.3333, 0.1667, 0.3748], ["Ga", 0.5, 0.5, 0.3748], ["Ga", 0.6667, 0.8333, 0.3748], ["Ga", 0.5, 0.0, 0.3748], ["Ga", 0.6667, 0.3333, 0.3748], ["Ga", 0.8333, 0.6667, 0.3748], ["Ga", 0.8333, 0.1667, 0.3748], ["N", 0.1667, 0.6667, 0.3612], ["N", 0.3333, 1.0, 0.3612], ["N", 0.1667, 0.1667, 0.3612], ["N", 0.3333, 0.5, 0.3612], ["N", 0.5, 0.8333, 0.3612], ["N", 0.5, 0.3333, 0.3612], ["N", 0.6667, 0.6667, 0.3612], ["N", 0.8333, 1.0, 0.3612], ["N", 0.6667, 0.1667, 0.3612], ["N", 0.8333, 0.5, 0.3612], ["N", 0.0, 0.8333, 0.3612], ["N", 1.0, 0.3333, 0.3612], ["H", 0.3333, 1.0, 0.3395], ["H", 0.1667, 0.1667, 0.3395], ["H", 0.3333, 0.5, 0.3395], ["H", 0.5, 0.8333, 0.3395], ["H", 0.6667, 0.6667, 0.3395], ["H", 0.6667, 0.1667, 0.3395], ["H", 0.8333, 0.5, 0.3395], ["H", 0.0, 0.8333, 0.3395], ["H", 1.0, 0.3333, 0.3395], ["Ga", 0.0158, 0.5083, 0.0006], ["Ga", 0.1606, 0.8349, 0.9918], ["Ga", 0.998, 0.9942, 0.9998], ["Ga", 0.1711, 0.3239, 0.9976], ["Ga", 0.3354, 0.6557, 0.9977], ["Ga", 0.3442, 0.1673, 0.9999], ["Ga", 0.5041, 0.496, 0.0043], ["Ga", 0.6758, 0.8361, 0.0053], ["Ga", 0.5015, 0.998, 0.9995], ["Ga", 0.6778, 0.3357, 0.0022], ["Ga", 0.8367, 0.6614, 0.0003], ["Ga", 0.8358, 0.1726, 0.9992], ["N", 0.1803, 0.6799, 0.0121], ["N", 0.3312, 0.9947, 0.0107], ["N", 0.1724, 0.1592, 0.0134], ["N", 0.3322, 0.491, 0.0146], ["N", 0.5027, 0.8291, 0.0116], ["N", 0.5072, 0.3282, 0.0153], ["N", 0.6732, 0.6684, 0.0147], ["N", 0.8371, 0.0074, 0.0147], ["N", 0.6689, 0.1642, 0.0137], ["N", 0.844, 0.5004, 0.0147], ["N", 0.0019, 0.8309, 0.0129], ["N", 0.0078, 0.3343, 0.0124], ["Ga", 0.1692, 0.6704, 0.0538], ["Ga", 0.331, 0.9979, 0.0536], ["Ga", 0.1678, 0.1663, 0.0548], ["Ga", 0.3315, 0.4985, 0.0554], ["Ga", 0.4985, 0.8321, 0.0549], ["Ga", 0.5002, 0.3314, 0.0562], ["Ga", 0.6683, 0.6666, 0.0563], ["Ga", 0.8353, 0.0026, 0.0561], ["Ga", 0.6673, 0.1662, 0.0552], ["Ga", 0.8353, 0.5006, 0.0557], ["Ga", 0.0017, 0.8333, 0.0543], ["Ga", 0.0018, 0.334, 0.0544], ["N", 0.0, 0.5, 0.0687], ["N", 0.1667, 0.8333, 0.0687], ["N", 0.0, 0.0, 0.0687], ["N", 0.1667, 0.3333, 0.0687], ["N", 0.3333, 0.6667, 0.0687], ["N", 0.3333, 0.1667, 0.0687], ["N", 0.5, 0.5, 0.0687], ["N", 0.6667, 0.8333, 0.0687], ["N", 0.5, 0.0, 0.0687], ["N", 0.6667, 0.3333, 0.0687], ["N", 0.8333, 0.6667, 0.0687], ["N", 0.8333, 0.1667, 0.0687], ["Ga", 0.0, 0.5, 0.1102], ["Ga", 0.1667, 0.8333, 0.1102], ["Ga", 0.0, 0.0, 0.1102], ["Ga", 0.1667, 0.3333, 0.1102], ["Ga", 0.3333, 0.6667, 0.1102], ["Ga", 0.3333, 0.1667, 0.1102], ["Ga", 0.5, 0.5, 0.1102], ["Ga", 0.6667, 0.8333, 0.1102], ["Ga", 0.5, 0.0, 0.1102], ["Ga", 0.6667, 0.3333, 0.1102], ["Ga", 0.8333, 0.6667, 0.1102], ["Ga", 0.8333, 0.1667, 0.1102], ["N", 0.1667, 0.6667, 0.1237], ["N", 0.3333, 1.0, 0.1237], ["N", 0.1667, 0.1667, 0.1237], ["N", 0.3333, 0.5, 0.1237], ["N", 0.5, 0.8333, 0.1237], ["N", 0.5, 0.3333, 0.1237], ["N", 0.6667, 0.6667, 0.1237], ["N", 0.8333, 1.0, 0.1237], ["N", 0.6667, 0.1667, 0.1237], ["N", 0.8333, 0.5, 0.1237], ["N", 0.0, 0.8333, 0.1237], ["N", 1.0, 0.3333, 0.1237], ["Ga", 0.1667, 0.6667, 0.1653], ["Ga", 0.3333, 1.0, 0.1653], ["Ga", 0.1667, 0.1667, 0.1653], ["Ga", 0.3333, 0.5, 0.1653], ["Ga", 0.5, 0.8333, 0.1653], ["Ga", 0.5, 0.3333, 0.1653], ["Ga", 0.6667, 0.6667, 0.1653], ["Ga", 0.8333, 1.0, 0.1653], ["Ga", 0.6667, 0.1667, 0.1653], ["Ga", 0.8333, 0.5, 0.1653], ["Ga", 0.0, 0.8333, 0.1653], ["Ga", 1.0, 0.3333, 0.1653], ["N", 0.0, 0.5, 0.1788], ["N", 0.1667, 0.8333, 0.1788], ["N", 0.0, 0.0, 0.1788], ["N", 0.1667, 0.3333, 0.1788], ["N", 0.3333, 0.6667, 0.1788], ["N", 0.3333, 0.1667, 0.1788], ["N", 0.5, 0.5, 0.1788], ["N", 0.6667, 0.8333, 0.1788], ["N", 0.5, 0.0, 0.1788], ["N", 0.6667, 0.3333, 0.1788], ["N", 0.8333, 0.6667, 0.1788], ["N", 0.8333, 0.1667, 0.1788], ["Ga", 0.0, 0.5, 0.2203], ["Ga", 0.1667, 0.8333, 0.2203], ["Ga", 0.0, 0.0, 0.2203], ["Ga", 0.1667, 0.3333, 0.2203], ["Ga", 0.3333, 0.6667, 0.2203], ["Ga", 0.3333, 0.1667, 0.2203], ["Ga", 0.5, 0.5, 0.2203], ["Ga", 0.6667, 0.8333, 0.2203], ["Ga", 0.5, 0.0, 0.2203], ["Ga", 0.6667, 0.3333, 0.2203], ["Ga", 0.8333, 0.6667, 0.2203], ["Ga", 0.8333, 0.1667, 0.2203], ["N", 0.1667, 0.6667, 0.2339], ["N", 0.3333, 1.0, 0.2339], ["N", 0.1667, 0.1667, 0.2339], ["N", 0.3333, 0.5, 0.2339], ["N", 0.5, 0.8333, 0.2339], ["N", 0.5, 0.3333, 0.2339], ["N", 0.6667, 0.6667, 0.2339], ["N", 0.8333, 1.0, 0.2339], ["N", 0.6667, 0.1667, 0.2339], ["N", 0.8333, 0.5, 0.2339], ["N", 0.0, 0.8333, 0.2339], ["N", 1.0, 0.3333, 0.2339], ["H", 0.3333, 1.0, 0.2556], ["H", 0.1667, 0.1667, 0.2556], ["H", 0.3333, 0.5, 0.2556], ["H", 0.5, 0.8333, 0.2556], ["H", 0.6667, 0.6667, 0.2556], ["H", 0.6667, 0.1667, 0.2556], ["H", 0.8333, 0.5, 0.2556], ["H", 0.0, 0.8333, 0.2556], ["H", 1.0, 0.3333, 0.2556], ["Si", 0.9372, 0.8236, 0.9445], ["N", 0.6123, 0.6039, 0.8688], ["O", 0.1235, 0.4243, 0.9212], ["N", 0.2892, 0.0868, 0.7183], ["Si", 0.2867, 0.5704, 0.7741], ["Si", 0.9403, 0.8593, 0.6597], ["N", 0.1148, 0.8674, 0.9516], ["N", 0.8828, 0.7934, 0.8474], ["Si", 0.9945, 0.8352, 0.8189], ["N", 0.8466, 0.6597, 0.9606], ["Si", 0.8272, 0.7493, 0.7693], ["O", 0.568, 0.8245, 0.8864], ["Si", 0.4279, 0.5323, 0.9443], ["N", 0.1369, 0.2718, 0.8794], ["O", 0.392, 0.3375, 0.6245], ["N", 0.2568, 0.6299, 0.7402], ["O", 0.6517, 0.9807, 0.7804], ["N", 0.8316, 0.5588, 0.6853], ["O", 0.7976, 0.0361, 0.6807], ["N", 0.1367, 0.2285, 0.9601], ["Si", 0.9188, 0.4677, 0.8885], ["Si", 0.5487, 0.3696, 0.9473], ["Si", 0.1698, 0.268, 0.8471], ["Si", 0.66, 0.4857, 0.8824], ["Si", 0.6243, 0.0502, 0.7522], ["O", 0.352, 0.7203, 0.6356], ["O", 0.4486, 0.5652, 0.6472], ["N", 0.886, 0.7989, 0.9109], ["N", 0.4092, 0.2001, 0.9504], ["N", 0.5263, 0.1383, 0.761], ["N", 0.5113, 0.4773, 0.9659], ["O", 0.515, 0.0188, 0.9611], ["N", 0.9417, 0.5091, 0.7328], ["N", 0.5816, 0.0797, 0.6853], ["N", 0.3065, 0.3304, 0.6821], ["Si", 0.5005, 0.7319, 0.6513], ["N", 0.8536, 0.188, 0.956], ["O", 0.0774, 0.5333, 0.8722], ["Si", 0.4465, 0.2192, 0.8461], ["N", 0.3243, 0.5908, 0.9594], ["Si", 0.0997, 0.3382, 0.7911], ["N", 0.9471, 0.9075, 0.7497], ["N", 0.4635, 0.9928, 0.6326], ["N", 0.9245, 0.4815, 0.8247], ["N", 0.7782, 0.6328, 0.7415], ["O", 0.1781, 0.3712, 0.6349], ["Si", 0.6632, 0.2023, 0.8786], ["N", 0.6533, 0.2832, 0.6387], ["N", 0.0461, 0.121, 0.7155], ["Si", 0.7504, 0.6455, 0.7049], ["O", 0.4999, 0.3676, 0.7756], ["Si", 0.5945, 0.8233, 0.7961], ["N", 0.7074, 0.7569, 0.7924], ["O", 0.0611, 0.3614, 0.726], ["N", 0.6349, 0.1741, 0.9154], ["N", 0.593, 0.8129, 0.8325], ["N", 0.311, 0.8704, 0.6822], ["Si", 0.2319, 0.4046, 0.9002], ["O", 0.8457, 0.5662, 0.8788], ["O", 0.1745, 0.8207, 0.6322], ["Si", 0.3442, 0.0586, 0.7512], ["N", 0.8266, 0.1647, 0.6325], ["Si", 0.0412, 0.0477, 0.7716], ["N", 0.3306, 0.3427, 0.7333], ["N", 0.1012, 0.4821, 0.7787], ["N", 0.0882, 0.9365, 0.683], ["Si", 0.7495, 0.138, 0.6956], ["N", 0.3421, 0.3829, 0.9224], ["Si", 0.178, 0.5637, 0.9412], ["Si", 0.4751, 0.0857, 0.9353], ["Si", 0.3608, 0.7974, 0.7524], ["O", 0.2151, 0.6832, 0.9159], ["O", 0.7012, 0.5485, 0.8249], ["Si", 0.7895, 0.4864, 0.7488], ["O", 0.3716, 0.0666, 0.8605], ["N", 0.6506, 0.8517, 0.6356], ["N", 0.7468, 0.413, 0.7813], ["Si", 0.9648, 0.3854, 0.8431], ["Si", 0.3426, 0.322, 0.7686], ["N", 0.4202, 0.7371, 0.7814], ["Si", 0.1835, 0.9369, 0.9179], ["Si", 0.2516, 0.9019, 0.8582], ["N", 0.9338, 0.4744, 0.6359], ["N", 0.1681, 0.0799, 0.9153], ["N", 0.0659, 0.3137, 0.8271], ["O", 0.0613, 0.5502, 0.963], ["Si", 0.578, 0.2806, 0.7841], ["N", 0.7829, 0.1355, 0.7318], ["O", 0.5124, 0.2137, 0.8152], ["Si", 0.3222, 0.3947, 0.6481], ["Si", 0.775, 0.2721, 0.9389], ["Si", 0.2554, 0.2136, 0.9365], ["O", 0.3493, 0.9753, 0.9159], ["N", 0.9387, 0.9832, 0.6381], ["Si", 0.8895, 0.5814, 0.6522], ["Si", 0.6991, 0.6977, 0.8351], ["Si", 0.431, 0.44, 0.7058], ["O", 0.3756, 0.1256, 0.6647], ["N", 0.4989, 0.912, 0.7317], ["Si", 0.7969, 0.5178, 0.9404], ["N", 0.5802, 0.565, 0.6991], ["O", 0.6049, 0.0546, 0.8607], ["Si", 0.9416, 0.778, 0.8808], ["Si", 0.8332, 0.4266, 0.7039], ["O", 0.5432, 0.6524, 0.9238], ["N", 0.2854, 0.219, 0.8333], ["N", 0.8418, 0.3061, 0.6832], ["Si", 0.8182, 0.3028, 0.6466], ["N", 0.2836, 0.417, 0.7857], ["Si", 0.5208, 0.6607, 0.8903], ["N", 0.3379, 0.568, 0.8836], ["O", 0.6926, 0.3707, 0.724], ["Si", 0.2262, 0.2079, 0.7103], ["N", 0.6986, 0.3564, 0.9613], ["O", 0.4945, 0.7845, 0.6829], ["N", 0.9094, 0.9525, 0.9612], ["N", 0.0157, 0.1889, 0.7699], ["N", 0.8395, 0.8152, 0.6923], ["N", 0.5865, 0.3137, 0.8682], ["N", 0.2513, 0.1276, 0.7743], ["Si", 0.2639, 0.9987, 0.6862], ["Si", 0.0823, 0.5022, 0.7429], ["N", 0.0297, 0.9984, 0.8057], ["Si", 0.801, 0.0094, 0.6465], ["N", 0.8866, 0.7143, 0.6372], ["Si", 0.2501, 0.6597, 0.8832], ["Si", 0.524, 0.1328, 0.6545], ["N", 0.9229, 0.7061, 0.7932], ["Si", 0.9658, 0.199, 0.7353], ["Si", 0.8287, 0.5355, 0.8088], ["Si", 0.2058, 0.068, 0.8123], ["Si", 0.4722, 0.9092, 0.696], ["Si", 0.5287, 0.8804, 0.8582], ["Si", 0.9654, 0.1217, 0.9525], ["N", 0.8444, 0.308, 0.8715], ["O", 0.2805, 0.8909, 0.7575], ["N", 0.8796, 0.4386, 0.923], ["N", 0.1759, 0.9095, 0.8261], ["N", 0.3379, 0.8063, 0.8613], ["N", 0.1209, 0.8431, 0.8836], ["Si", 0.32, 0.8503, 0.6454], ["N", 0.6484, 0.4642, 0.9186], ["Si", 0.9788, 0.9386, 0.7121]]}, "structure_after_r2scan": {"lattice_angstrom": [[9.567, 5.524, 0.0], [-9.567, 5.524, 0.0], [0.0, 0.0, 47.148]], "sites_fractional": [["Ga", 0.9901, 0.4992, 0.5965], ["Ga", 0.1629, 0.8367, 0.5937], ["Ga", 0.989, 0.9986, 0.5984], ["Ga", 0.159, 0.3363, 0.5964], ["Ga", 0.3289, 0.6686, 0.5934], ["Ga", 0.3334, 0.1814, 0.594], ["Ga", 0.4903, 0.486, 0.5946], ["Ga", 0.6593, 0.8329, 0.5956], ["Ga", 0.4963, 0.0017, 0.5941], ["Ga", 0.6597, 0.3251, 0.5974], ["Ga", 0.8348, 0.6748, 0.597], ["Ga", 0.8283, 0.1647, 0.593], ["N", 0.1596, 0.6641, 0.5819], ["N", 0.3281, 0.0077, 0.5814], ["N", 0.158, 0.167, 0.5834], ["N", 0.3307, 0.5015, 0.582], ["N", 0.4941, 0.833, 0.5805], ["N", 0.505, 0.3322, 0.5793], ["N", 0.6598, 0.662, 0.584], ["N", 0.8273, 0.9965, 0.5808], ["N", 0.6623, 0.1655, 0.5803], ["N", 0.8243, 0.5009, 0.5828], ["N", 0.9976, 0.8388, 0.5817], ["N", 0.9963, 0.3371, 0.5815], ["Ga", 0.165, 0.6655, 0.5401], ["Ga", 0.3329, 0.0016, 0.54], ["Ga", 0.1644, 0.1658, 0.5409], ["Ga", 0.333, 0.5001, 0.5401], ["Ga", 0.5, 0.8338, 0.5396], ["Ga", 0.5019, 0.333, 0.539], ["Ga", 0.6662, 0.6659, 0.5411], ["Ga", 0.833, 0.9994, 0.54], ["Ga", 0.666, 0.1671, 0.5397], ["Ga", 0.8311, 0.4998, 0.5411], ["Ga", 0.9993, 0.8346, 0.5404], ["Ga", 0.0, 0.3345, 0.5402], ["N", 0.0, 0.5, 0.5264], ["N", 0.1667, 0.8333, 0.5264], ["N", 0.0, 0.0, 0.5264], ["N", 0.1667, 0.3333, 0.5264], ["N", 0.3333, 0.6667, 0.5264], ["N", 0.3333, 0.1667, 0.5264], ["N", 0.5, 0.5, 0.5264], ["N", 0.6667, 0.8333, 0.5264], ["N", 0.5, 0.0, 0.5264], ["N", 0.6667, 0.3333, 0.5264], ["N", 0.8333, 0.6667, 0.5264], ["N", 0.8333, 0.1667, 0.5264], ["Ga", 0.0, 0.5, 0.4849], ["Ga", 0.1667, 0.8333, 0.4849], ["Ga", 0.0, 0.0, 0.4849], ["Ga", 0.1667, 0.3333, 0.4849], ["Ga", 0.3333, 0.6667, 0.4849], ["Ga", 0.3333, 0.1667, 0.4849], ["Ga", 0.5, 0.5, 0.4849], ["Ga", 0.6667, 0.8333, 0.4849], ["Ga", 0.5, 0.0, 0.4849], ["Ga", 0.6667, 0.3333, 0.4849], ["Ga", 0.8333, 0.6667, 0.4849], ["Ga", 0.8333, 0.1667, 0.4849], ["N", 0.1667, 0.6667, 0.4714], ["N", 0.3333, 1.0, 0.4714], ["N", 0.1667, 0.1667, 0.4714], ["N", 0.3333, 0.5, 0.4714], ["N", 0.5, 0.8333, 0.4714], ["N", 0.5, 0.3333, 0.4714], ["N", 0.6667, 0.6667, 0.4714], ["N", 0.8333, 1.0, 0.4714], ["N", 0.6667, 0.1667, 0.4714], ["N", 0.8333, 0.5, 0.4714], ["N", 0.0, 0.8333, 0.4714], ["N", 1.0, 0.3333, 0.4714], ["Ga", 0.1667, 0.6667, 0.4298], ["Ga", 0.3333, 1.0, 0.4298], ["Ga", 0.1667, 0.1667, 0.4298], ["Ga", 0.3333, 0.5, 0.4298], ["Ga", 0.5, 0.8333, 0.4298], ["Ga", 0.5, 0.3333, 0.4298], ["Ga", 0.6667, 0.6667, 0.4298], ["Ga", 0.8333, 1.0, 0.4298], ["Ga", 0.6667, 0.1667, 0.4298], ["Ga", 0.8333, 0.5, 0.4298], ["Ga", 0.0, 0.8333, 0.4298], ["Ga", 1.0, 0.3333, 0.4298], ["N", 0.0, 0.5, 0.4163], ["N", 0.1667, 0.8333, 0.4163], ["N", 0.0, 0.0, 0.4163], ["N", 0.1667, 0.3333, 0.4163], ["N", 0.3333, 0.6667, 0.4163], ["N", 0.3333, 0.1667, 0.4163], ["N", 0.5, 0.5, 0.4163], ["N", 0.6667, 0.8333, 0.4163], ["N", 0.5, 0.0, 0.4163], ["N", 0.6667, 0.3333, 0.4163], ["N", 0.8333, 0.6667, 0.4163], ["N", 0.8333, 0.1667, 0.4163], ["Ga", 0.0, 0.5, 0.3748], ["Ga", 0.1667, 0.8333, 0.3748], ["Ga", 0.0, 0.0, 0.3748], ["Ga", 0.1667, 0.3333, 0.3748], ["Ga", 0.3333, 0.6667, 0.3748], ["Ga", 0.3333, 0.1667, 0.3748], ["Ga", 0.5, 0.5, 0.3748], ["Ga", 0.6667, 0.8333, 0.3748], ["Ga", 0.5, 0.0, 0.3748], ["Ga", 0.6667, 0.3333, 0.3748], ["Ga", 0.8333, 0.6667, 0.3748], ["Ga", 0.8333, 0.1667, 0.3748], ["N", 0.1667, 0.6667, 0.3612], ["N", 0.3333, 1.0, 0.3612], ["N", 0.1667, 0.1667, 0.3612], ["N", 0.3333, 0.5, 0.3612], ["N", 0.5, 0.8333, 0.3612], ["N", 0.5, 0.3333, 0.3612], ["N", 0.6667, 0.6667, 0.3612], ["N", 0.8333, 1.0, 0.3612], ["N", 0.6667, 0.1667, 0.3612], ["N", 0.8333, 0.5, 0.3612], ["N", 0.0, 0.8333, 0.3612], ["N", 1.0, 0.3333, 0.3612], ["H", 0.3333, 1.0, 0.3395], ["H", 0.1667, 0.1667, 0.3395], ["H", 0.3333, 0.5, 0.3395], ["H", 0.5, 0.8333, 0.3395], ["H", 0.6667, 0.6667, 0.3395], ["H", 0.6667, 0.1667, 0.3395], ["H", 0.8333, 0.5, 0.3395], ["H", 0.0, 0.8333, 0.3395], ["H", 1.0, 0.3333, 0.3395], ["Ga", 0.0152, 0.5083, 0.0005], ["Ga", 0.1598, 0.8359, 0.9916], ["Ga", 0.9986, 0.9948, 0.9996], ["Ga", 0.1696, 0.3243, 0.9977], ["Ga", 0.3348, 0.6563, 0.9976], ["Ga", 0.3444, 0.1678, 0.9989], ["Ga", 0.503, 0.4968, 0.0042], ["Ga", 0.678, 0.8377, 0.0043], ["Ga", 0.5011, 0.9985, 0.9995], ["Ga", 0.677, 0.3364, 0.0019], ["Ga", 0.8365, 0.6611, 0.0005], ["Ga", 0.8353, 0.1724, 0.9989], ["N", 0.18, 0.6797, 0.0122], ["N", 0.3314, 0.9956, 0.011], ["N", 0.1728, 0.1595, 0.0133], ["N", 0.3315, 0.4917, 0.0146], ["N", 0.504, 0.8301, 0.0114], ["N", 0.507, 0.329, 0.0152], ["N", 0.6728, 0.669, 0.0147], ["N", 0.8381, 0.0088, 0.0147], ["N", 0.669, 0.165, 0.0136], ["N", 0.8439, 0.5002, 0.0148], ["N", 0.0015, 0.8314, 0.0131], ["N", 0.0068, 0.3344, 0.0125], ["Ga", 0.1693, 0.6706, 0.0536], ["Ga", 0.3308, 0.9983, 0.0534], ["Ga", 0.1681, 0.1662, 0.0545], ["Ga", 0.3313, 0.4985, 0.0552], ["Ga", 0.4988, 0.8322, 0.0545], ["Ga", 0.5, 0.3312, 0.0559], ["Ga", 0.6682, 0.6669, 0.056], ["Ga", 0.8352, 0.0027, 0.0558], ["Ga", 0.6674, 0.1663, 0.055], ["Ga", 0.8353, 0.5004, 0.0555], ["Ga", 0.0018, 0.8334, 0.0542], ["Ga", 0.0015, 0.3339, 0.0543], ["N", 0.0, 0.5, 0.0687], ["N", 0.1667, 0.8333, 0.0687], ["N", 0.0, 0.0, 0.0687], ["N", 0.1667, 0.3333, 0.0687], ["N", 0.3333, 0.6667, 0.0687], ["N", 0.3333, 0.1667, 0.0687], ["N", 0.5, 0.5, 0.0687], ["N", 0.6667, 0.8333, 0.0687], ["N", 0.5, 0.0, 0.0687], ["N", 0.6667, 0.3333, 0.0687], ["N", 0.8333, 0.6667, 0.0687], ["N", 0.8333, 0.1667, 0.0687], ["Ga", 0.0, 0.5, 0.1102], ["Ga", 0.1667, 0.8333, 0.1102], ["Ga", 0.0, 0.0, 0.1102], ["Ga", 0.1667, 0.3333, 0.1102], ["Ga", 0.3333, 0.6667, 0.1102], ["Ga", 0.3333, 0.1667, 0.1102], ["Ga", 0.5, 0.5, 0.1102], ["Ga", 0.6667, 0.8333, 0.1102], ["Ga", 0.5, 0.0, 0.1102], ["Ga", 0.6667, 0.3333, 0.1102], ["Ga", 0.8333, 0.6667, 0.1102], ["Ga", 0.8333, 0.1667, 0.1102], ["N", 0.1667, 0.6667, 0.1237], ["N", 0.3333, 1.0, 0.1237], ["N", 0.1667, 0.1667, 0.1237], ["N", 0.3333, 0.5, 0.1237], ["N", 0.5, 0.8333, 0.1237], ["N", 0.5, 0.3333, 0.1237], ["N", 0.6667, 0.6667, 0.1237], ["N", 0.8333, 1.0, 0.1237], ["N", 0.6667, 0.1667, 0.1237], ["N", 0.8333, 0.5, 0.1237], ["N", 0.0, 0.8333, 0.1237], ["N", 1.0, 0.3333, 0.1237], ["Ga", 0.1667, 0.6667, 0.1653], ["Ga", 0.3333, 1.0, 0.1653], ["Ga", 0.1667, 0.1667, 0.1653], ["Ga", 0.3333, 0.5, 0.1653], ["Ga", 0.5, 0.8333, 0.1653], ["Ga", 0.5, 0.3333, 0.1653], ["Ga", 0.6667, 0.6667, 0.1653], ["Ga", 0.8333, 1.0, 0.1653], ["Ga", 0.6667, 0.1667, 0.1653], ["Ga", 0.8333, 0.5, 0.1653], ["Ga", 0.0, 0.8333, 0.1653], ["Ga", 1.0, 0.3333, 0.1653], ["N", 0.0, 0.5, 0.1788], ["N", 0.1667, 0.8333, 0.1788], ["N", 0.0, 0.0, 0.1788], ["N", 0.1667, 0.3333, 0.1788], ["N", 0.3333, 0.6667, 0.1788], ["N", 0.3333, 0.1667, 0.1788], ["N", 0.5, 0.5, 0.1788], ["N", 0.6667, 0.8333, 0.1788], ["N", 0.5, 0.0, 0.1788], ["N", 0.6667, 0.3333, 0.1788], ["N", 0.8333, 0.6667, 0.1788], ["N", 0.8333, 0.1667, 0.1788], ["Ga", 0.0, 0.5, 0.2203], ["Ga", 0.1667, 0.8333, 0.2203], ["Ga", 0.0, 0.0, 0.2203], ["Ga", 0.1667, 0.3333, 0.2203], ["Ga", 0.3333, 0.6667, 0.2203], ["Ga", 0.3333, 0.1667, 0.2203], ["Ga", 0.5, 0.5, 0.2203], ["Ga", 0.6667, 0.8333, 0.2203], ["Ga", 0.5, 0.0, 0.2203], ["Ga", 0.6667, 0.3333, 0.2203], ["Ga", 0.8333, 0.6667, 0.2203], ["Ga", 0.8333, 0.1667, 0.2203], ["N", 0.1667, 0.6667, 0.2339], ["N", 0.3333, 1.0, 0.2339], ["N", 0.1667, 0.1667, 0.2339], ["N", 0.3333, 0.5, 0.2339], ["N", 0.5, 0.8333, 0.2339], ["N", 0.5, 0.3333, 0.2339], ["N", 0.6667, 0.6667, 0.2339], ["N", 0.8333, 1.0, 0.2339], ["N", 0.6667, 0.1667, 0.2339], ["N", 0.8333, 0.5, 0.2339], ["N", 0.0, 0.8333, 0.2339], ["N", 1.0, 0.3333, 0.2339], ["H", 0.3333, 1.0, 0.2556], ["H", 0.1667, 0.1667, 0.2556], ["H", 0.3333, 0.5, 0.2556], ["H", 0.5, 0.8333, 0.2556], ["H", 0.6667, 0.6667, 0.2556], ["H", 0.6667, 0.1667, 0.2556], ["H", 0.8333, 0.5, 0.2556], ["H", 0.0, 0.8333, 0.2556], ["H", 1.0, 0.3333, 0.2556], ["Si", 0.9347, 0.8214, 0.9451], ["N", 0.6101, 0.6062, 0.8688], ["O", 0.1222, 0.4265, 0.9211], ["N", 0.2868, 0.0828, 0.7186], ["Si", 0.28, 0.5655, 0.774], ["Si", 0.9388, 0.8559, 0.6599], ["N", 0.1119, 0.8653, 0.9522], ["N", 0.8803, 0.7935, 0.8477], ["Si", 0.9915, 0.8355, 0.8192], ["N", 0.8417, 0.6582, 0.9611], ["Si", 0.8236, 0.7477, 0.7695], ["O", 0.5659, 0.827, 0.8864], ["Si", 0.4245, 0.5327, 0.9438], ["N", 0.1331, 0.2752, 0.879], ["O", 0.3928, 0.3338, 0.6249], ["N", 0.2509, 0.6271, 0.7402], ["O", 0.6456, 0.9772, 0.7805], ["N", 0.8257, 0.5542, 0.6854], ["O", 0.7968, 0.0336, 0.6809], ["N", 0.1337, 0.23, 0.9607], ["Si", 0.9153, 0.4688, 0.8884], ["Si", 0.5448, 0.3699, 0.9471], ["Si", 0.1634, 0.2666, 0.8467], ["Si", 0.6561, 0.4865, 0.8824], ["Si", 0.62, 0.0472, 0.7523], ["O", 0.351, 0.717, 0.6356], ["O", 0.4486, 0.5626, 0.6467], ["N", 0.8823, 0.7933, 0.9116], ["N", 0.4049, 0.2006, 0.9509], ["N", 0.5223, 0.1354, 0.7615], ["N", 0.5062, 0.4767, 0.9658], ["O", 0.5118, 0.0214, 0.9613], ["N", 0.935, 0.504, 0.7327], ["N", 0.5786, 0.0745, 0.6853], ["N", 0.3081, 0.3295, 0.6824], ["Si", 0.4997, 0.7288, 0.6513], ["N", 0.8506, 0.1867, 0.9559], ["O", 0.0741, 0.5359, 0.8726], ["Si", 0.4421, 0.2185, 0.8462], ["N", 0.3221, 0.5921, 0.9593], ["Si", 0.0919, 0.3333, 0.7908], ["N", 0.9456, 0.9043, 0.7497], ["N", 0.4609, 0.988, 0.6328], ["N", 0.9228, 0.4843, 0.825], ["N", 0.7732, 0.6295, 0.7418], ["O", 0.1783, 0.3662, 0.635], ["Si", 0.6585, 0.203, 0.8785], ["N", 0.6508, 0.2783, 0.6387], ["N", 0.045, 0.1184, 0.7154], ["Si", 0.7469, 0.6433, 0.7051], ["O", 0.4946, 0.3641, 0.777], ["Si", 0.5902, 0.8205, 0.7963], ["N", 0.7054, 0.7575, 0.7928], ["O", 0.0572, 0.3585, 0.7258], ["N", 0.6309, 0.175, 0.9154], ["N", 0.5887, 0.8137, 0.8325], ["N", 0.3077, 0.8653, 0.6825], ["Si", 0.2292, 0.4068, 0.8997], ["O", 0.8412, 0.5662, 0.879], ["O", 0.1722, 0.816, 0.6324], ["Si", 0.3412, 0.0553, 0.7515], ["N", 0.8265, 0.1624, 0.6328], ["Si", 0.0376, 0.0447, 0.7717], ["N", 0.33, 0.3387, 0.7337], ["N", 0.0946, 0.4775, 0.7783], ["N", 0.0864, 0.9333, 0.6833], ["Si", 0.7464, 0.1338, 0.6957], ["N", 0.3374, 0.3831, 0.9223], ["Si", 0.1757, 0.5651, 0.941], ["Si", 0.4719, 0.0871, 0.9353], ["Si", 0.3575, 0.7933, 0.7524], ["O", 0.2121, 0.685, 0.916], ["O", 0.6978, 0.5475, 0.825], ["Si", 0.7835, 0.4823, 0.749], ["O", 0.3681, 0.0679, 0.8613], ["N", 0.6506, 0.8493, 0.6358], ["N", 0.7426, 0.4105, 0.7816], ["Si", 0.9575, 0.3818, 0.8426], ["Si", 0.3383, 0.318, 0.7691], ["N", 0.4166, 0.7312, 0.7811], ["Si", 0.1788, 0.9392, 0.9185], ["Si", 0.2485, 0.9034, 0.8587], ["N", 0.9313, 0.4713, 0.6362], ["N", 0.1602, 0.0801, 0.9158], ["N", 0.0565, 0.3094, 0.8268], ["O", 0.0588, 0.5488, 0.9631], ["Si", 0.5739, 0.2773, 0.7846], ["N", 0.7792, 0.1313, 0.7319], ["O", 0.5082, 0.2083, 0.8155], ["Si", 0.3232, 0.3917, 0.6482], ["Si", 0.7722, 0.2728, 0.9387], ["Si", 0.25, 0.2141, 0.9364], ["O", 0.3448, 0.9777, 0.9162], ["N", 0.9385, 0.9806, 0.6383], ["Si", 0.8842, 0.5767, 0.6524], ["Si", 0.697, 0.697, 0.8352], ["Si", 0.4313, 0.4368, 0.7064], ["O", 0.3728, 0.1203, 0.6649], ["N", 0.496, 0.9082, 0.7318], ["Si", 0.7941, 0.5196, 0.94], ["N", 0.5773, 0.5664, 0.6992], ["O", 0.6012, 0.0557, 0.8607], ["Si", 0.9397, 0.7788, 0.8811], ["Si", 0.8268, 0.4218, 0.704], ["O", 0.54, 0.6523, 0.9233], ["N", 0.2812, 0.2179, 0.8334], ["N", 0.8368, 0.302, 0.6834], ["Si", 0.8158, 0.2993, 0.6469], ["N", 0.2759, 0.4112, 0.7858], ["Si", 0.5175, 0.6627, 0.8899], ["N", 0.3352, 0.5707, 0.8836], ["O", 0.686, 0.3668, 0.7241], ["Si", 0.2252, 0.2048, 0.7103], ["N", 0.6955, 0.357, 0.9611], ["O", 0.4918, 0.78, 0.6829], ["N", 0.9068, 0.9516, 0.9617], ["N", 0.0102, 0.1842, 0.7696], ["N", 0.8387, 0.8122, 0.6924], ["N", 0.5821, 0.3147, 0.8682], ["N", 0.2468, 0.1241, 0.7743], ["Si", 0.2616, 0.9945, 0.6865], ["Si", 0.0769, 0.4989, 0.7427], ["N", 0.0262, 0.9985, 0.8059], ["Si", 0.801, 0.0071, 0.6468], ["N", 0.8826, 0.7101, 0.6374], ["Si", 0.246, 0.6611, 0.8832], ["Si", 0.5214, 0.128, 0.6548], ["N", 0.9193, 0.7059, 0.7935], ["Si", 0.9635, 0.196, 0.7351], ["Si", 0.8254, 0.5355, 0.8089], ["Si", 0.2021, 0.0671, 0.8124], ["Si", 0.469, 0.9041, 0.6961], ["Si", 0.5252, 0.8815, 0.8581], ["Si", 0.9642, 0.1206, 0.9515], ["N", 0.8402, 0.3086, 0.8714], ["O", 0.2787, 0.8877, 0.7579], ["N", 0.8769, 0.4396, 0.9229], ["N", 0.1725, 0.9101, 0.8266], ["N", 0.3354, 0.8086, 0.8617], ["N", 0.1184, 0.8452, 0.8841], ["Si", 0.3173, 0.8456, 0.6457], ["N", 0.6446, 0.464, 0.9185], ["Si", 0.977, 0.9359, 0.7123]]}, "definitions": "The barrier for holes is the channel's valence edge less the insulator's, and that for electrons is the insulator's conduction edge less the channel's. By our own rule, the glass's valence edge passes over one filled level for every 20 anions, which in oxides usually puts it 0.2 to 0.7 eV under the highest, and with nitrogen can put it further. Its conduction edge passes over up to as many empty levels that are spread over fewer than ten atoms.", "run_times": ["r²SCAN and HSE06 on the channel's crystal (4 atoms): 11 s on 16 vCPUs (Intel Xeon).", "melt, quench and vibrations of the glass with PET-MAD, 6 runs (129 atoms): 2,822 to 3,154 s each on 4 vCPUs (AMD EPYC).", "r²SCAN relaxation of the glass in the DFT code, 5 runs (129 atoms): 83 to 142 s each on 16 vCPUs (AMD EPYC, Intel Xeon).", "levels of the glass in the DFT code, once with HSE06 and twice with dielectric-dependent PBE0, 5 runs (129 atoms): 141 to 441 s each on 16 vCPUs (AMD EPYC, Intel Xeon).", "r²SCAN relaxation of the glass in the DFT code, with no result: 363 s on 16 vCPUs (Intel Xeon).", "melt and quench of the insulator on the channel with PET-MAD, 10 runs (311 atoms): 943 to 1,891 s each on 16 vCPUs (AMD EPYC, Intel Xeon).", "r²SCAN relaxation of the stack in the DFT code, 10 runs (401 atoms): 306 to 1,859 s each on 16 vCPUs (AMD EPYC, Intel Xeon)."]}